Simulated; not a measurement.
{"formula": "KAgB2Cl8", "space_group": "R-3", "property": "refractive index and optical absorption", "method": {"name": "r²SCAN by independent particles, moved to HSE06's gap, without excitons, local fields, phonons or spin–orbit coupling", "program": "dft", "known_error": "In our tests on 54 crystals with direct gaps over 1.2 eV, it missed the refractive index measured below the gap by 3% on average, while Abbe numbers were about a quarter too high, and absorption near the edge was often only half the measured."}, "notes": ["The onsets rest on HSE06's gap, which is too narrow in such halides, and leave out excitons, which lower a real edge and so take back part of that error. In our tests on five, that gap lay from 1.5 eV under the measured edge of absorption to 0.3 above it.", "Coordinates of k are in the reciprocal axes of the conventional cell.", "The remaining notes are on the crystal's structure and ground state.", "r²SCAN puts Cu's and Ag's filled d levels too high, so such a compound's gap is typically 1 to 2 eV too narrow, and can close."], "caution": "Some of these results are doubtful; see the notes after them.", "structure": {"cell": {"a": 6.037, "c": 26.548}, "sites": [["K", "3a", 0, 0, 0], ["Ag", "3b", 0, 0, 0.5], ["B", "6c", 0, 0, 0.2521], ["Cl", "6c", 0, 0, 0.3218], ["Cl", "18f", 0.0205, 0.302, 0.7708]], "relaxed_in": "r²SCAN", "starting_structure": "a calculated one from the Alexandria database"}, "values": {"refractive_index_at_long_wavelengths": 1.72, "electronic_permittivity": 2.97, "refractive_index_at_589_nm": 1.75, "refractive_index_at_589_nm_by_polarisation": {"across c": 1.75, "along c": 1.74}, "birefringence_at_long_wavelengths": 0.003, "birefringence_at_589_nm": 0.003, "abbe_number": 50, "onset_of_direct_absorption_at_1_per_μm_eV": 5.99, "onset_above_band_gap_eV": 0.32, "onset_of_direct_absorption_at_10_per_μm_eV": 6.82, "direct_absorption_at_589_nm_per_μm": 0, "efficiency_of_an_ideal_solar_cell_0.5_μm_thick_by_direct_absorption_percent": 0.0}, "ground_state": {"method": "r²SCAN", "program": "dft", "energy_above_hull_meV_per_atom": 17, "magnetic_order": "none"}, "notes_on_the_results": {"notes": ["Every transition is moved up by 1.10 eV, which makes the least direct gap 5.90 eV, as in HSE06. The band gap in HSE06 is 5.67 eV, and without phonons nothing is absorbed between the two.", "The transition across r²SCAN's least direct gap, at the zone-boundary point k = (0, 0.5, 1), is forbidden or nearly so: its Kane energy 2|p|²/m is under 0.01 eV. The first transition at that point whose mean Kane energy is 1 eV or more lies 1.09 eV higher.", "Some polarisation reaches 1 per μm at 5.97 eV, but from 6.31 to 6.63 eV none does, and only at 6.67 eV do they all. By axis, it is first reached at 5.97 eV across c and 6.67 eV along c. In between, the strongest absorption falls back to 0.00 per μm, at 6.43 eV.", "Up to 13 eV, the mean ε₂, smoothed by 0.1 eV, has peaks of 1.5 at 7.0 eV, 4.6 at 10.6 eV and 5.1 at 12.2 eV.", "A weaker band lies below the main absorption, and the onset at 1 per μm may be either's."]}, "run_times": {"this_property": ["HSE06 single point with band energies (12 atoms, 25 k-points, bands at 5 k-points): 20 s on 16 vCPUs (Intel Xeon).", "r²SCAN single point with independent-particle optics (12 atoms, 81 k-points, 98 bands, k·p interpolation between the k-points): 43 s on 4 vCPUs (Intel Xeon).", "r²SCAN single point with independent-particle optics (12 atoms, 81 k-points, 1 k-point for the optics, 30 empty bands): 18 s on 4 vCPUs (Intel Xeon).", "Together these used 9.4 vCPU-minutes."]}}